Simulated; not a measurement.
{"formula": "ZnAlAsSe", "space_group": "R3m", "property": "point defect", "of": {"defect": "As vacancy"}, "method": {"name": "DD-RSH-CAM supercell at one k-point, with the atoms held where r²SCAN left them after a search in PBEsol, and corrected for its size", "program": "VASP 6.6.1, with our DFT code for the band gap and the permittivities, and pydefect 0.10.1 for the correction", "known_error": "Seven anion vacancies' levels were 0.2 eV from measured ones on average."}, "notes": ["Only the nearest neighbours are listed, so longer bonds may be left out.", "The remaining notes are on the crystal's structure and ground state.", "The gap in r²SCAN is typically 20 to 30% too narrow, by our tests."], "caution": "Some of these results are doubtful; see the notes after them.", "values": {"host_band_gap_eV": 2.83, "stable_charges": [3, 1, -1, -3], "further_charges_may_be_stable": true, "transition_levels": [{"charges": "+3/+1", "above_valence_band_eV": 0.84, "below_conduction_band_eV": 2.0}, {"charges": "+1/-1", "above_valence_band_eV": 1.46, "below_conduction_band_eV": 1.38}, {"charges": "-1/-3", "above_valence_band_eV": 2.67, "below_conduction_band_eV": 0.16}]}, "structure": {"cell": {"a": 4.011, "c": 19.629}, "sites": [["Zn", "3a", 0, 0, 0], ["Al", "3a", 0, 0, 0.496], ["As", "3a", 0, 0, 0.1234], ["Se", "3a", 0, 0, 0.6205]], "relaxed_in": "r²SCAN", "starting_structure": "a calculated one, made by putting other elements into a structure from the Materials Project or the Crystallography Open Database and relaxing it with the learned potential PET-OMat"}, "ground_state": {"method": "r²SCAN", "program": "our DFT code", "energy_above_hull_meV_per_atom": 1, "magnetic_order": "none"}, "notes_on_the_results": {"notes": ["Charges from +3 to −3 were calculated, in a supercell of 48 atoms whose images lie 10.6 Å apart. There, at one mean-value k-point, away from Γ, VASP relaxed 19 defect structures with PBEsol, and then, with r²SCAN, the best at each charge that the defect held. A relaxation stops, often at its first step in the second functional, once it is predicted to gain under 4 meV more in the first or 8 meV in the second, and that gain is counted. One that runs out of steps may have up to 50 meV left. The size correction (after Kumagai and Oba) uses a static permittivity of 10.0.", "VASP then ran DD-RSH-CAM on seven of the defect's structures and on the perfect cell, with the atoms held. Those are the states that were stable in r²SCAN or might become so, and the hybrid hasn't tested any other charge. The valence-band top is the perfect cell's highest level, moved by r²SCAN's step from its k-point to the true top, and the gap of 2.8 eV is DD-RSH-CAM's by our DFT code. DD-RSH-CAM's share of exact exchange falls from 100% at short range to 14% at long range, which is the inverse of the crystal's electronic permittivity, and is half way between at 0.4 Å.", "As the Fermi level rises through the gap, the defect's charge goes from +3 to +1, then −1, then −3. (+3/+1) lies 0.84 eV above the valence-band top and 2.00 eV below the conduction-band bottom. It takes more than one electron at once (negative U), and there the charge +2 lies 0.16 eV higher. (+1/−1) lies 1.46 eV above the valence-band top and 1.38 eV below the conduction-band bottom. It takes more than one electron at once, but there the charge 0 lies 0.05 eV higher, so near that a negative U isn't shown. (−1/−3) lies 2.67 eV above the valence-band top and 0.16 eV below the conduction-band bottom. It takes more than one electron at once (negative U), and there the charge −2 lies 0.13 eV higher.", "Counting from the valence-band top, the study from r²SCAN's energies, in HSE06's gap of 2.4 eV, has (+3/+1) at 0.54 eV; (+1/−1) at 1.21 eV; (−1/−3) at 2.37 eV. That puts (+3/+1) 1.88 eV, (+1/−1) 1.21 eV and (−1/−3) 0.05 eV below HSE06's conduction-band bottom.", "At a charge of +3, its nearest Zn (at first 2.42 Å away) moves about 0.7 Å outwards, and its 3 nearest Al (at first 2.44 Å away) move about 0.6 Å outwards. At a charge of +1, its nearest Zn (at first 2.42 Å away) moves about 0.65 Å outwards, and its 3 nearest Al (at first 2.44 Å away) move by 0.1 to 0.3 Å inwards. At a charge of −1, one Zn atom nearby moves 1.1 Å, and then has 1 Al at 2.56 Å and 2 Se at 2.62 Å. At a charge of −3, one Al atom nearby moves 1.3 Å towards the site, and then has 1 Zn at 2.51 Å, 2 Al at 2.62 Å, 2 As at 2.83 Å and 1 Se at 3.05 Å.", "That near the conduction-band bottom, and at so high a charge, (−1/−3) may not lie in the gap at all, given the error of the correction for the cell's size.", "The study in r²SCAN has these doubts, which the hybrid hasn't tested. With the Fermi level at the valence-band top, Se on As's site and a distant vacancy of Se together cost 1.6 eV less, so there this vacancy may turn into such a pair."]}, "run_times": {"this_property": ["Our DFT code, r²SCAN DFPT permittivity and Born charges with their ground state (4 atoms, 196 k-points, further k-points of its own for the field's response): 26 s on 4 vCPUs (Intel Xeon 6975P-C).", "Our DFT code, RPA@r²SCAN dielectric matrix at one q-point with its ground state (4 atoms, 4 k-points, 818 empty bands, 150 eV screening cutoff): 7 s on 4 vCPUs (AMD EPYC).", "Our DFT code, DD-RSH-CAM single point (4 atoms, 108 k-points): 12 s on 16 vCPUs (AMD EPYC).", "Our DFT code, r²SCAN single point (4 atoms, 108 k-points): 3 s on 4 vCPUs (AMD EPYC 9R45).", "Our DFT code, HSE06 single point (4 atoms, 108 k-points): 9 s on 16 vCPUs (AMD EPYC).", "Our DFT code, r²SCAN single point with band energies (4 atoms, 196 k-points, bands at 4 k-points): 8 s on 4 vCPUs (AMD EPYC).", "Our DFT code, r²SCAN DFPT Γ-point phonons, permittivity and Born charges with their ground state (4 atoms, 196 k-points, further k-points of its own for the field's response): 57 s on 4 vCPUs (Intel Xeon 6975P-C).", "pydefect, finite-size charge corrections, 28 runs: 2 to 3 s each on 4 vCPUs (AMD EPYC), summing to 67 s.", "Its runs, timed or not, include those on the perfect crystal, and the semilocal search for the defect's structures."]}}